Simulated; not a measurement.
{"material": "amorphous Pb₅₀Bi₂₀Ba₁₀Te₂₀ oxide", "nominal_atomic_percent": {"Ba": 4.35, "Bi": 8.7, "O": 56.52, "Pb": 21.74, "Te": 8.7}, "how_its_cells_were_made": "The learned potential PET-MAD-S 1.6 cooled 6 melts of about 100 atoms (starting temperature 3900 to 4400 K) at 86 to 96 K/ps, with its pressure corrected to DFT's, to 45% of their starting temperature, and then to 300 K in a few ps. VASP, in r²SCAN+rVV10 without spin, then relaxed each glass's atoms and volume at 0 K. Springs kept the hot anions from pairing. So fast a quench leaves more disorder than a real glass has, and the composition may really crystallise or unmix.", "cell": "Number 1 of 6. One cell's values scatter about the glass's.", "atoms_in_the_cell": {"Ba": 4, "Bi": 8, "O": 55, "Pb": 21, "Te": 9}, "structure": {"method": "A learned potential's quench, last relaxed in r²SCAN+rVV10 by our DFT code.", "cubic_cell_side_angstrom": 12.523, "positions_angstrom": {"Ba": [[1.44, 4.81, 3.6], [5.58, 1.97, 0.56], [11.18, 2.9, 0.51], [0.04, 2.64, 6.9]], "Bi": [[8.03, 1.43, 3.21], [4.96, 4.86, 3.08], [9.95, 6.02, 7.61], [2.0, 1.95, 1.32], [8.9, 3.52, 9.81], [9.55, 6.76, 11.68], [5.85, 5.2, 10.58], [3.55, 4.74, 7.94]], "O": [[2.55, 8.45, 0.09], [7.95, 5.31, 8.22], [3.98, 5.1, 4.9], [3.6, 3.23, 2.62], [12.29, 9.28, 12.38], [9.9, 5.99, 4.63], [5.63, 11.94, 4.46], [0.77, 7.45, 1.86], [11.67, 7.75, 7.0], [8.32, 2.19, 1.23], [5.18, 3.47, 7.86], [6.92, 3.25, 10.81], [4.99, 7.7, 10.73], [3.18, 2.72, 12.27], [9.35, 4.46, 11.89], [9.92, 3.75, 6.17], [4.57, 10.5, 10.59], [9.3, 9.03, 11.63], [9.85, 1.65, 10.81], [0.68, 2.26, 4.23], [0.56, 5.34, 6.33], [4.44, 8.95, 8.19], [8.12, 7.68, 2.21], [5.62, 6.28, 7.03], [8.9, 7.69, 6.9], [4.22, 0.25, 2.3], [6.9, 12.28, 1.92], [5.65, 7.38, 3.66], [7.17, 9.91, 3.35], [6.16, 2.35, 3.25], [10.91, 1.44, 2.7], [10.02, 6.77, 9.67], [5.22, 4.9, 0.02], [0.74, 1.28, 12.14], [10.47, 2.08, 8.28], [6.79, 9.8, 0.23], [1.58, 0.2, 6.61], [8.54, 3.5, 3.87], [10.65, 9.04, 4.26], [10.74, 11.74, 11.02], [7.45, 6.64, 11.71], [0.86, 7.49, 4.6], [0.39, 10.2, 5.88], [7.83, 2.09, 8.49], [10.21, 4.79, 2.22], [0.97, 3.74, 1.27], [3.72, 4.59, 10.05], [7.05, 0.17, 11.24], [2.37, 3.01, 7.86], [6.23, 8.88, 5.8], [3.23, 10.54, 5.81], [3.39, 6.03, 2.16], [11.1, 0.84, 5.48], [2.61, 0.92, 9.84], [12.38, 0.65, 9.35]], "Pb": [[2.97, 5.05, 12.48], [0.16, 9.52, 3.69], [5.99, 7.72, 0.48], [5.42, 10.8, 6.52], [3.1, 8.16, 2.34], [6.88, 10.48, 10.67], [8.11, 4.52, 1.29], [11.01, 9.59, 10.45], [6.1, 1.53, 9.59], [4.27, 1.61, 4.16], [3.46, 1.15, 7.82], [8.72, 9.81, 1.32], [6.73, 4.39, 6.53], [1.15, 12.05, 10.88], [1.67, 2.77, 10.47], [8.87, 0.24, 12.48], [6.97, 7.65, 8.16], [9.04, 1.72, 6.56], [10.25, 9.45, 6.37], [4.3, 7.37, 5.67], [10.37, 7.14, 2.74]], "Te": [[0.85, 7.17, 6.46], [10.51, 0.43, 9.42], [3.79, 8.93, 9.95], [7.29, 8.21, 4.13], [1.77, 10.9, 6.92], [5.47, 11.32, 2.68], [0.81, 7.74, 12.52], [12.12, 0.75, 3.93], [10.27, 4.18, 4.24]]}}, "density": {"method": "The volume that VASP's r²SCAN+rVV10 gave after the learned potential's quench.", "known_error": "It was 4% from the measured density (root mean square) in 45 oxide glasses and dense films.", "g_per_cm3": 7.27}, "thermal_conductivity": {"method": "Calculated by the harmonic theory of Allen and Feldman, in r²SCAN+rVV10 without spin, by our plane-wave PAW DFT code. That relaxed the cell's atoms again at its volume, to 0.003 eV/Å, and found its force constants by perturbation theory, at 500 eV and Γ. They were interpolated to 4×4×4 wavevectors, with the long-ranged forces of the Born charges. A mode's diffusivity sums its couplings to the others by the heat flux, and we gave that sum's delta function a Gaussian's standard deviation of 0.64 meV, which is four spacings of the lower half of the modes. The modes have Bose–Einstein statistics, and the structure is frozen at every temperature. Anharmonicity, the long free paths of sound waves, any electrons' heat and a film's interfaces are left out.", "known_error": "It usually reads low, and it failed its check on films. For about 55 bulk oxide glasses at room temperature, it gave a median 0.8 of the measured value, and 0.65 to 1.1 for eight in ten. About a quarter of those were measured as diffusivities, which we multiplied by our own heat capacities. For 19 oxide and nitride films the median was 0.8 too, but that range was 0.5 to 1.6, and it predicted the changes between one laboratory's films no better than assuming none. In–Zn and In–Ga–Zn oxides read 0.45 to 0.75, and no oxide of Hf or Zr could be checked. Other temperatures are nearly unchecked, and the cold values can be much lower still, as Si₃N₄'s was at 100 K.", "at_300_k_w_per_m_k": 0.304, "along_x_y_and_z_at_300_k_w_per_m_k": [0.3, 0.304, 0.308], "by_temperature_w_per_m_k": {"100 K": 0.196, "150 K": 0.239, "200 K": 0.27, "250 K": 0.29, "300 K": 0.304, "400 K": 0.321, "500 K": 0.33, "600 K": 0.335}}, "dielectric_response": {"method": "Perturbation theory in r²SCAN+rVV10 by our DFT code, on a shifted 2×2×2 mesh, with the ions' part from the harmonic modes at Γ. One soft mode can dominate that part in a cell.", "known_error": "These weren't themselves checked against measurements. In 356 oxide cells both constants were a median 2% above those of a method in VASP, whose static constant erred by about 25% against measured oxides. That one was 1.6 to 1.8 times too high for five of nine films with much La or Zr, and only 0.4 to 0.6 of the four highest measured constants, those of Nb₂O₅, SrTa₂O₆, LaLuO₃ and a bismuth borate.", "electronic_dielectric_constant": 4.66, "static_dielectric_constant": 18.3, "mean_born_charges_e": {"Ba": 2.84, "Bi": 3.67, "O": -2.34, "Pb": 2.78, "Te": 3.27}}, "run_times": ["r²SCAN+rVV10 relaxation, perturbation theory with a field and Allen–Feldman sums in our DFT code (97 atoms): 810 s on 16 vCPUs (AMD EPYC)."]}